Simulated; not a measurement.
{"formula": "MnNi4Zn3", "space_group": "R-3m", "property": "orbital make-up of the electronic states", "method": {"name": "r²SCAN, with Löwdin's projections of the states", "program": "our DFT code", "known_error": "In our tests on 61 crystals, our DFT code and VASP agreed within 0.05 eV on a centre and 1 point on a share nine times in ten, but another choice of orbitals often changes a share by 10 to 60% of itself, and typically moves a centre by 0.1 eV, or by 0.3 for an early metal's d and 0.7 for a metal's p."}, "notes": ["Our DFT code projects the states on free atoms' orbitals, made orthogonal by Löwdin's method, and our own script averages over energy, so counts and shares are approximate.", "A shell's centre is the mean energy of the middle 80% of its filled states, over all its element's atoms, and its marks are the means around their 10% and 90% points. Its count includes its share of the bonds, so a formally empty shell has one too.", "In our tests against measurement (in arXiv:1505.05245 and arXiv:2007.11150), r²SCAN put the d states of Zn and Cd 1.6 to 3.2 eV too high.", "Energies are from the Fermi level, and states are counted down to −12 eV, or −17 for Zn 3d. A shell may have gaps between its marks, so its centre is a mean and needn't be a level. Weight in a distant band can pull a mark far out, and the centre too.", "Densities of states are of both spins, and are converged to about 5%, except beside narrow peaks and in dips. Those at the Fermi level are averaged over about 0.1 eV, so beside a steep edge they take in its tail.", "The remaining notes are on the crystal's structure and ground state.", "r²SCAN can give a metal moments that are too large, or that the real one lacks, and can choose the wrong order."], "caution": "Some of these results are doubtful; see the notes after them.", "structure": {"cell": {"a": 4.051, "c": 19.844}, "sites": [["Mn", "3a", 0, 0, 0], ["Ni", "6c", 0, 0, 0.1257], ["Ni", "6c", 0, 0, 0.376], ["Zn", "3b", 0, 0, 0.5], ["Zn", "6c", 0, 0, 0.2511]], "relaxed_in": "r²SCAN", "starting_structure": "a calculated one from the Alexandria database"}, "values": {"filled_shells": {"Mn 3d": {"electrons_per_atom": 5.7, "centre_eV": -2.92, "lower_mark_eV": -4.7, "upper_mark_eV": -1.3}, "Ni 3d": {"electrons_per_atom": 9.0, "centre_eV": -2.08, "lower_mark_eV": -3.7, "upper_mark_eV": -1.1}, "Zn 3d": {"electrons_per_atom": 10.0, "centre_eV": -7.42, "lower_mark_eV": -7.8, "upper_mark_eV": -6.8}}, "states_at_the_fermi_level_per_eV_per_atom": 0.29, "mean_states_per_eV_per_atom_in_ranges_from_the_fermi_level": {"−1.5 to 0 eV": 0.93, "−0.3 to 0 eV": 0.32, "0 to 0.3 eV": 0.42, "0 to 1.5 eV": 0.43}, "shares_at_the_fermi_level_percent": {"Ni 3d": 48, "Mn 3d": 9, "Zn 3d": 1, "the rest": 42}, "states_at_the_fermi_level_per_eV_per_atom_of_its_element": {"Mn 3d": 0.22, "Ni 3d": 0.28, "Zn 3d": 0.008}}, "ground_state": {"method": "r²SCAN", "program": "our DFT code", "energy_above_hull_meV_per_atom": 16, "magnetic_order": "ferromagnetic"}, "notes_on_the_results": {"notes": ["Within 1.5 eV of the Fermi level the density of states, per eV and atom and averaged over about 0.1 eV, is highest (3.07) at the lower end of that range. Within 1.5 eV of the Fermi level it is lowest (0.29) at −0.05 eV.", "The rest of the states lies in shells that aren't named, such as most elements' outer s, or in no orbital, as between the atoms. At the Fermi level it is so large that the named shells are a poor description. Most metals' empty p shells aren't projected on, so their neighbours' counts and shares take in part of that weight."]}, "run_times": {"this_property": ["Our DFT code, r²SCAN single point with density of states (8 atoms, 10×10×10 k-mesh, 19×19×19 k-mesh for the density of states, spin-polarised): 80 s on 16 vCPUs (AMD EPYC)."]}}